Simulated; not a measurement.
{"formula": "SrCaPdPt", "space_group": "Amm2", "property": "Bader charges", "method": {"name": "r²SCAN, with Bader's analysis of the density", "program": "our DFT code", "known_error": "In our tests on over 100 crystals, our DFT code's and VASP's mean charges of an element differed by 0.01 e in the median, and by about 0.3 e at most, in perchlorates, where our DFT code's match a calculation with all the electrons."}, "notes": ["A Bader charge is not an oxidation state: in a salt it's usually smaller, and in an alloy it also counts how the atoms share the space.", "Our own script averages the atoms' charges, and gives any maximum of the density on a bond between two like atoms of a non-metal or metalloid to those atoms.", "Electrons between the atoms, as in an electride, count as an atom's unless the density has a maximum there.", "The values leave out spin–orbit coupling."], "caution": "The crystal's structure or ground state is in some doubt; see the notes after the results.", "values": {"mean_charges_e": {"Sr": 1.31, "Ca": 1.37, "Pd": -1.17, "Pt": -1.51}, "mean_basin_volumes_Å3": {"Sr": 19.4, "Ca": 14.8, "Pd": 30.8, "Pt": 34.3}}, "structure": {"cell": {"a": 4.431, "b": 4.071, "c": 11.007}, "sites": [["Sr", "2a", 0, 0, 0], ["Ca", "2b", 0.5, 0, 0.2793], ["Pd", "2b", 0.5, 0, 0.5724], ["Pt", "2a", 0, 0, 0.72]], "relaxed_in": "r²SCAN", "starting_structure": "a calculated one from the Alexandria database"}, "ground_state": {"method": "r²SCAN", "program": "our DFT code", "energy_above_hull_meV_per_atom": 43, "magnetic_order": "none"}, "notes_on_the_results": {"notes": ["The remaining notes are on the crystal's structure and ground state.", "The ground state's bands, in r²SCAN, touch or overlap only slightly, and that functional can close a real gap."]}, "run_times": {"this_property": ["Our DFT code, r²SCAN single point with Bader charges (4 atoms, 2,112 k-points): 89 s on 4 vCPUs (Intel Xeon)."]}}